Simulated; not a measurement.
{"series": "the O vacancy + H₂ → 2 H on its cations, at the vacancy that O201 leaves in a stack of amorphous HfO₂ on amorphous Al₂O₃, and in stacks made from the same glass, by the share of Zr among Hf and Zr", "what_changes": "the share of Zr among Hf and Zr, and with it the glass's own bonds and built-in field, as it rearranged when its cations were replaced. So a change between members is partly an accident of this small cell, and needn't have the sign of the mean over a film", "about": "These values are gathered from the members' own records, and the series may have further members that aren't given here. A pair of members is compared in the methods that have both. The methods disagree on it if two put it in opposite orders, each by more than any stated margin, and it's otherwise too close to tell if one is within that margin. Signs are counted likewise. A percentage is null where the mean size is within the margin. Agreement between methods doesn't show that they're right.", "quantities": [{"quantity": "the barrier from the start, in eV", "methods_and_checks": ["Plane-wave PAW DFT, with waves that fade out about a cutoff of 510 eV and end at 561, the one k-point (¼, ¼, ¼) and 0.01 eV of Gaussian smearing. A learned potential proposed each route, and r²SCAN and HSE06 each relaxed its ends and its elastic band, unless a member's note says otherwise. The other hybrids are single points on HSE06's path, and the other functionals on r²SCAN's. Each member has its own lowest route, so the partner atoms can differ, as well as what the series changes. A route has a start and an end. Each is this route's own local minimum, with the reactants or the products side by side, and their lowest form can lie well under it. A site alone was relaxed once from the clean stack's structure, with no search for lower forms. Against 10 measured activation energies of H₂'s reaction with dangling bonds and of the H's loss, with zero-point terms, HSE06 was 0.35 eV off on average (16% of their size). That missed our marks, but beat predicting no change between like cases. The others' mean misses were: HISS 0.36 eV (17%), r²SCAN 0.39 eV (18%). At the Si and Ge of a channel, its barriers counted from H₂ in the gas were on average 0.33 eV too low (21%), and its energies to free an H atom 0.48 eV too high (18%). Some of the measured barriers count from H₂ dissolved in the oxide, which could move that first error by 0.1 eV (6%) either way. Those are all in Si, SiGe, SiC or SiO₂, and no other material's, passivant's or step's energy was checked."], "members": [{"member": "0%: a vacancy of O, with amorphous HfO₂", "note": "In r²SCAN another route's end, with the products placed otherwise, lies 0.75 eV under this one's, so the barrier from there is that much higher.", "HSE06": 0.24, "HISS": 0.3, "r²SCAN": 0.15, "r²SCAN+rVV10": 0.16, "RPBE": 0.21}, {"member": "100%: a vacancy of O, with amorphous ZrO₂", "HSE06": 0.37, "HISS": 0.38, "r²SCAN": 0.32, "r²SCAN+rVV10": 0.33, "RPBE": 0.35}], "agreement": {"margin": 0.05, "all methods": {"on_each_member's_sign": {"agree": 2, "disagree": 0}, "on_each_pair's_order": {"agree": 1, "disagree": 0}}, "HISS against HSE06": {"on_each_member's_sign": {"agree": 2, "disagree": 0}, "on_each_pair's_order": {"agree": 1, "disagree": 0}, "mean_difference": 0.035, "mean_absolute_difference_as_percent_of_the_mean_size": 11.5, "mean_absolute_difference_in_changes_between_members_as_percent_of_their_mean_size": 38.5}, "r²SCAN against HSE06": {"on_each_member's_sign": {"agree": 2, "disagree": 0}, "on_each_pair's_order": {"agree": 1, "disagree": 0}, "mean_difference": -0.07, "mean_absolute_difference_as_percent_of_the_mean_size": 23.0, "mean_absolute_difference_in_changes_between_members_as_percent_of_their_mean_size": 30.8}, "r²SCAN+rVV10 against HSE06": {"on_each_member's_sign": {"agree": 2, "disagree": 0}, "on_each_pair's_order": {"agree": 1, "disagree": 0}, "mean_difference": -0.06, "mean_absolute_difference_as_percent_of_the_mean_size": 19.7, "mean_absolute_difference_in_changes_between_members_as_percent_of_their_mean_size": 30.8}, "RPBE against HSE06": {"on_each_member's_sign": {"agree": 2, "disagree": 0}, "on_each_pair's_order": {"agree": 1, "disagree": 0}, "mean_difference": -0.025, "mean_absolute_difference_as_percent_of_the_mean_size": 8.2, "mean_absolute_difference_in_changes_between_members_as_percent_of_their_mean_size": 7.7}}}, {"quantity": "the reverse barrier, in eV", "methods_and_checks": ["Plane-wave PAW DFT, with waves that fade out about a cutoff of 510 eV and end at 561, the one k-point (¼, ¼, ¼) and 0.01 eV of Gaussian smearing. A learned potential proposed each route, and r²SCAN and HSE06 each relaxed its ends and its elastic band, unless a member's note says otherwise. The other hybrids are single points on HSE06's path, and the other functionals on r²SCAN's. Each member has its own lowest route, so the partner atoms can differ, as well as what the series changes. A route has a start and an end. Each is this route's own local minimum, with the reactants or the products side by side, and their lowest form can lie well under it. A site alone was relaxed once from the clean stack's structure, with no search for lower forms. Against 10 measured activation energies of H₂'s reaction with dangling bonds and of the H's loss, with zero-point terms, HSE06 was 0.35 eV off on average (16% of their size). That missed our marks, but beat predicting no change between like cases. The others' mean misses were: HISS 0.36 eV (17%), r²SCAN 0.39 eV (18%). At the Si and Ge of a channel, its barriers counted from H₂ in the gas were on average 0.33 eV too low (21%), and its energies to free an H atom 0.48 eV too high (18%). Some of the measured barriers count from H₂ dissolved in the oxide, which could move that first error by 0.1 eV (6%) either way. Those are all in Si, SiGe, SiC or SiO₂, and no other material's, passivant's or step's energy was checked."], "members": [{"member": "0%: a vacancy of O, with amorphous HfO₂", "note": "In r²SCAN another route's end, with the products placed otherwise, lies 0.75 eV under this one's, so the barrier from there is that much higher.", "HSE06": 1.27, "HISS": 1.51, "r²SCAN": 1.24, "r²SCAN+rVV10": 1.22, "RPBE": 1.01}, {"member": "100%: a vacancy of O, with amorphous ZrO₂", "HSE06": 2.06, "HISS": 2.21, "r²SCAN": 2.06, "r²SCAN+rVV10": 2.03, "RPBE": 1.9}], "agreement": {"margin": 0.05, "all methods": {"on_each_member's_sign": {"agree": 2, "disagree": 0}, "on_each_pair's_order": {"agree": 1, "disagree": 0}}, "HISS against HSE06": {"on_each_member's_sign": {"agree": 2, "disagree": 0}, "on_each_pair's_order": {"agree": 1, "disagree": 0}, "mean_difference": 0.195, "mean_absolute_difference_as_percent_of_the_mean_size": 11.7, "mean_absolute_difference_in_changes_between_members_as_percent_of_their_mean_size": 11.4}, "r²SCAN against HSE06": {"on_each_member's_sign": {"agree": 2, "disagree": 0}, "on_each_pair's_order": {"agree": 1, "disagree": 0}, "mean_difference": -0.015, "mean_absolute_difference_as_percent_of_the_mean_size": 0.9, "mean_absolute_difference_in_changes_between_members_as_percent_of_their_mean_size": 3.8}, "r²SCAN+rVV10 against HSE06": {"on_each_member's_sign": {"agree": 2, "disagree": 0}, "on_each_pair's_order": {"agree": 1, "disagree": 0}, "mean_difference": -0.04, "mean_absolute_difference_as_percent_of_the_mean_size": 2.4, "mean_absolute_difference_in_changes_between_members_as_percent_of_their_mean_size": 2.5}, "RPBE against HSE06": {"on_each_member's_sign": {"agree": 2, "disagree": 0}, "on_each_pair's_order": {"agree": 1, "disagree": 0}, "mean_difference": -0.21, "mean_absolute_difference_as_percent_of_the_mean_size": 12.6, "mean_absolute_difference_in_changes_between_members_as_percent_of_their_mean_size": 12.7}}}, {"quantity": "the reaction energy, in eV", "methods_and_checks": ["Plane-wave PAW DFT, with waves that fade out about a cutoff of 510 eV and end at 561, the one k-point (¼, ¼, ¼) and 0.01 eV of Gaussian smearing. A learned potential proposed each route, and r²SCAN and HSE06 each relaxed its ends and its elastic band, unless a member's note says otherwise. The other hybrids are single points on HSE06's path, and the other functionals on r²SCAN's. Each member has its own lowest route, so the partner atoms can differ, as well as what the series changes. A route has a start and an end. Each is this route's own local minimum, with the reactants or the products side by side, and their lowest form can lie well under it. A site alone was relaxed once from the clean stack's structure, with no search for lower forms. Against 10 measured activation energies of H₂'s reaction with dangling bonds and of the H's loss, with zero-point terms, HSE06 was 0.35 eV off on average (16% of their size). That missed our marks, but beat predicting no change between like cases. The others' mean misses were: HISS 0.36 eV (17%), r²SCAN 0.39 eV (18%). At the Si and Ge of a channel, its barriers counted from H₂ in the gas were on average 0.33 eV too low (21%), and its energies to free an H atom 0.48 eV too high (18%). Some of the measured barriers count from H₂ dissolved in the oxide, which could move that first error by 0.1 eV (6%) either way. Those are all in Si, SiGe, SiC or SiO₂, and no other material's, passivant's or step's energy was checked."], "members": [{"member": "0%: a vacancy of O, with amorphous HfO₂", "note": "In r²SCAN another route's end, with the products placed otherwise, lies 0.75 eV under this one's, so the barrier from there is that much higher.", "HSE06": -1.03, "HISS": -1.2, "r²SCAN": -1.1, "r²SCAN+rVV10": -1.07, "RPBE": -0.8}, {"member": "100%: a vacancy of O, with amorphous ZrO₂", "HSE06": -1.69, "HISS": -1.83, "r²SCAN": -1.74, "r²SCAN+rVV10": -1.7, "RPBE": -1.55}], "agreement": {"margin": 0.05, "all methods": {"on_each_member's_sign": {"agree": 2, "disagree": 0}, "on_each_pair's_order": {"agree": 1, "disagree": 0}}, "HISS against HSE06": {"on_each_member's_sign": {"agree": 2, "disagree": 0}, "on_each_pair's_order": {"agree": 1, "disagree": 0}, "mean_difference": -0.155, "mean_absolute_difference_as_percent_of_the_mean_size": 11.4, "mean_absolute_difference_in_changes_between_members_as_percent_of_their_mean_size": 4.5}, "r²SCAN against HSE06": {"on_each_member's_sign": {"agree": 2, "disagree": 0}, "on_each_pair's_order": {"agree": 1, "disagree": 0}, "mean_difference": -0.06, "mean_absolute_difference_as_percent_of_the_mean_size": 4.4, "mean_absolute_difference_in_changes_between_members_as_percent_of_their_mean_size": 3.0}, "r²SCAN+rVV10 against HSE06": {"on_each_member's_sign": {"agree": 2, "disagree": 0}, "on_each_pair's_order": {"agree": 1, "disagree": 0}, "mean_difference": -0.025, "mean_absolute_difference_as_percent_of_the_mean_size": 1.8, "mean_absolute_difference_in_changes_between_members_as_percent_of_their_mean_size": 4.5}, "RPBE against HSE06": {"on_each_member's_sign": {"agree": 2, "disagree": 0}, "on_each_pair's_order": {"agree": 1, "disagree": 0}, "mean_difference": 0.185, "mean_absolute_difference_as_percent_of_the_mean_size": 13.6, "mean_absolute_difference_in_changes_between_members_as_percent_of_their_mean_size": 13.6}}}]}